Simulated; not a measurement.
{"formula": "Co2PtTe6", "space_group": "P-31m", "property": "orbital make-up of the electronic states", "method": {"name": "r²SCAN+rVV10, with Löwdin's projections of the states", "program": "our DFT code", "known_error": "In our tests on 61 crystals, our DFT code and VASP agreed within 0.05 eV on a centre and 1 point on a share nine times in ten, but another choice of orbitals often changes a share by 10 to 60% of itself, and typically moves a centre by 0.1 eV, or by 0.3 for an early metal's d and 0.7 for a metal's p."}, "notes": ["Our DFT code projects the states on free atoms' orbitals, made orthogonal by Löwdin's method, and our own script averages over energy, so counts and shares are approximate.", "A shell's centre is the mean energy of the middle 80% of its filled states, over all its element's atoms, and its marks are the means around their 10% and 90% points. Its count includes its share of the bonds, so a formally empty shell has one too.", "Energies are from the Fermi level, and states are counted down to −12 eV, or −17 for Te 5s and Te 5p. A shell may have gaps between its marks, so its centre is a mean and needn't be a level. Weight in a distant band can pull a mark far out, and the centre too.", "Densities of states are of both spins, and are converged to about 5%, except beside narrow peaks and in dips. Those at the Fermi level are averaged over about 0.1 eV, so beside a steep edge they take in its tail.", "The rest of the states lies in shells that aren't named, such as most elements' outer s, or in no orbital, as between the atoms. Most metals' empty p shells aren't projected on, so their neighbours' counts and shares take in part of that weight.", "These states are calculated without spin–orbit coupling, which would split Pt 5d and Te 5p."], "structure": {"cell": {"a": 6.702, "c": 5.396}, "sites": [["Co", "2c", "1/3", "2/3", 0], ["Pt", "1a", 0, 0, 0], ["Te", "6k", 0.3483, 0, 0.2434]], "relaxed_in": "r²SCAN+rVV10", "starting_structure": "a calculated one from the Alexandria database"}, "values": {"filled_shells": {"Co 3d": {"electrons_per_atom": 8.0, "centre_eV": -1.64, "lower_mark_eV": -3.5, "upper_mark_eV": -0.7}, "Pt 5d": {"electrons_per_atom": 8.9, "centre_eV": -4.0, "lower_mark_eV": -5.8, "upper_mark_eV": -2.0}, "Te 5s": {"electrons_per_atom": 1.9, "centre_eV": -11.59, "lower_mark_eV": -13.0, "upper_mark_eV": -7.2}, "Te 5p": {"electrons_per_atom": 4.1, "centre_eV": -3.41, "lower_mark_eV": -6.0, "upper_mark_eV": -0.8}}, "states_at_the_fermi_level_per_eV_per_atom": 0.41, "mean_states_per_eV_per_atom_in_ranges_from_the_fermi_level": {"−1.5 to 0 eV": 1.11, "−0.3 to 0 eV": 0.51, "0 to 0.3 eV": 0.31, "0 to 1.5 eV": 0.41}, "shares_at_the_fermi_level_percent": {"Te 5p": 69, "Co 3d": 23, "Pt 5d": 3, "Te 5s": 2, "the rest": 4}, "states_at_the_fermi_level_per_eV_per_atom_of_its_element": {"Co 3d": 0.42, "Pt 5d": 0.1, "Te 5s": 0.01, "Te 5p": 0.42}}, "ground_state": {"method": "r²SCAN+rVV10", "program": "our DFT code", "energy_above_hull_meV_per_atom": 11, "magnetic_order": "none"}, "notes_on_the_results": {"notes": ["Within 1.5 eV of the Fermi level the density of states, per eV and atom and averaged over about 0.1 eV, is highest (2.02) at −1.25 eV. It stays above half of that from −1.53 to −0.68 eV, which reaches beyond those 1.5 eV. Within 1.5 eV of the Fermi level it is lowest (0.19) at +0.50 eV."]}, "run_times": {"this_property": ["Our DFT code, r²SCAN+rVV10 single point with density of states (9 atoms, 252 k-points, 12×12×12 k-mesh for the density of states): 24 s on 16 vCPUs (AMD EPYC)."]}}